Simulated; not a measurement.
{"title": "Selective deposition: Ru(tmm)(CO)₃ [tricarbonyl(trimethylenemethane)ruthenium] on a layer of the inhibitor APTES [(3-aminopropyl)triethoxysilane] on amorphous Si₃N₄ with 4.3 NH₂ and 4.3 NH per nm²", "layer": {"each_molecule_binds_by": "APTES → SiC₉H₂₂NO₃* + H*", "molecules_in_the_full_cell": 2, "molecules_per_nm2": 1.7, "note": "The layer is taken as given here, whether or not it would form and last at a process's temperature."}, "notation": "A star marks what is bound to the surface, and an inhibitor's group is written as its formula in square brackets.", "series": [{"series": "Selective deposition: Ru(tmm)(CO)₃ [tricarbonyl(trimethylenemethane)ruthenium] on a layer of APTES [(3-aminopropyl)triethoxysilane] on each surface", "what_changes": "the surface"}, {"series": "Selective deposition: each precursor on a layer of APTES [(3-aminopropyl)triethoxysilane] on amorphous Si₃N₄ with 4.3 NH₂ and 4.3 NH per nm²", "what_changes": "the precursor"}, {"series": "Selective deposition: Ru(tmm)(CO)₃ [tricarbonyl(trimethylenemethane)ruthenium] on a layer of each inhibitor on amorphous Si₃N₄ with 4.3 NH₂ and 4.3 NH per nm²", "what_changes": "the inhibitor"}], "method": {"slab": "The slab was cut from a glass that learned NEP potentials quenched from the melt, and that r²SCAN+rVV10 relaxed to zero stress. Its lower part is held, and the cut bonds there are capped with H. The learned PET-MAD-S 1.6 annealed both the glass and the slab's top, and r²SCAN+rVV10 then chose among several forms. Learned potentials proposed the layer's packing. For this record DFT relaxed all but the 39 held atoms of the slab's 179 (Si₃₃C₁₈H₇₄N₄₈O₆), in a periodic cell of 10.73 by 10.87 Å at 87° (1.16 nm²) that is 32.5 Å high. Those atoms and that height are the full layer's.", "dft": "Plane-wave PAW DFT, with a cutoff of 540 eV (around which the plane waves fade out), the Γ point alone, Gaussian smearing of 0.01 eV and a dipole correction. Each gas is one molecule in a box, at the same cutoff. Structures were converged on r²SCAN+rVV10's own forces, to 0.05 eV/Å, or at worst 0.1, unless a doubt says otherwise, by our optimiser, in which a learned potential only chooses the next point. Each energy is then a single point with a search for lower electronic states, magnetic ones included. The values in HSE06-D3(BJ), optB88-vdW, rev-vdW-DF2 and ωB97M-V are such single points on r²SCAN+rVV10's structures, and not those methods' own minima or saddles.", "search": "The structures were proposed by the potential PET-MAD (PET-MAD-S 1.6, learned from r²SCAN without spin), with D3(BJ) added. For binding, the whole precursor was dropped on the layer from up to 32 starts, and the lowest were briefly annealed with the layer. A reaction's own start counts as bound too, unless the potential's way in to it has a hump that would hinder it. A lower start behind such a hump is noted, or listed as a reaction if it binds by over 1.8 eV. Each search's energies count from the lowest, in DFT, of a few forms of the layer alone, among them any lower one that it had itself made. These reactions were searched, unless a note says otherwise: the sort that is fastest on the clean face and up to two others, at the roomiest places that the layer leaves, and the likeliest of a few sorts of attack on the inhibitor. For each, the precursor was lowered into the layer from up to 32 starts, held with its bonds half made, and annealed. The lowest structures were climbed to saddles, or scanned along those bonds. Where the top was low, the precursor was also drawn back out by stages, to look for a higher point on its way in. DFT then converged the best path's top and its products, but didn't follow the path between them. A saddle has a negative curvature in DFT along the reacting bonds, and may have soft unstable motions besides. Where none was reached, the top is a structure that springs held, without the springs' energy, which can lie above or below the true saddle. Where the way in has a top too, the values are for the one whose free energy at 500 K is estimated to be higher, and each rate takes whichever is higher by its own method and temperature. A second learned potential also annealed some of the best structures, and its structure is used where DFT found that clearly lower. A lower pose or path, or another reaction altogether, may exist.", "warnings": "The optimiser's points go through the program's interface for dynamics, which can warn of a trajectory's energy whenever the search jumps to an unrelated structure. A real change of electronic state at a given structure shows against its single point, and is then listed as a doubt.", "states": "All of these are r²SCAN+rVV10's, unless a key names another method. An atom's number is its place in the cell, and a bonded neighbour is any atom within about 1.3 times the sum of the covalent radii, which at a saddle can be a mere contact. Energies count from the surface before the step, with any arriving gas far away. A slab's gap and edges are those of the whole thin slab at its k-points, surface states and underside included, so they aren't the material's own. The dipole is the whole cell's, and is positive where its positive end is on top. The room above a site is the mean distance to the inhibitors' nearest heavy atom from points 1.5, 3 and 4.5 Å above it, each counted up to 6 Å. Positions are those of the precursor and the atoms that hold it, with the vacuum along +z.", "rates": "Rates are by transition-state theory, from each named method's energies on r²SCAN+rVV10's structures, with a value for each temperature. The spread is the range of the methods' logarithms. rev-vdW-DF2 and optB88-vdW are close kin, so their agreement shows little. Gases are ideal, with their translation, rigid rotation, symmetry number and spin. Calculated vibrations are r²SCAN+rVV10's harmonic ones, of the whole molecule and of the surface's light atoms that it engages. A small imaginary one counts as real, and any under 50 cm⁻¹ is raised to that. Estimated vibrations come from a rule of ours, which turns a gas's rigid motions into soft vibrations and is fitted to calculated ones, so their prefactors are only typical ones. On 919 calculated states, most of them outside that fit, it misses the free energy's thermal part by 12% on average (about 13-fold in a rate at 280 °C), and by far more with bulky ligands, so it's shifted to match a like calculated state where there is one. For a bulky precursor that is bonded or reacting on an insulator's layer, that shift instead comes from fits of ours to how tightly its structure is held, made on about 4,000 calculated states. With each face left out in turn, they miss those states' thermal part by 5% on average (about threefold in a rate at 250 °C). They're less sure in the most crowded states, and at a top that is no saddle. Every site is taken to cover 0.2 nm², to match the calculated one, to ignore its neighbours and to trap each molecule that strikes it while it's empty. Desorption follows from that by detailed balance. “At once” marks a constant over kT/h, about 10¹³ s⁻¹, where this theory fails and no spread is given. A reaction's rate is how fast an unreacted site is converted for good, if that were its only reaction. A product can fall back until its by-product leaves, or until a further step uses it up, which is assumed to take a second. Only the time that a site spends unreacted is counted, so a rate can exceed that step's. The rate includes the wait for a molecule, so it can't exceed the collisions, and methods that all reach that limit may still differ on the barrier. Tunnelling, other conformers and a weakly bound molecule's free gliding are left out, so the spread isn't the whole error. These are single steps on an ideal face, and not rates of growth."}, "known_errors": ["This method's transition states missed our check against measurements: r²SCAN+rVV10 put 18 of 19, mostly of small molecules on silicon and metals, lower against the gas than experiments do, and was off by 0.38 eV on average (76% of their mean size, or 3.7 decades in a rate at 250 °C), and rev-vdW-DF2 by 0.30 eV (59%). A second check judged r²SCAN+rVV10's mean errors by pass marks that we fixed beforehand. Its measurements are mostly of small molecules, and its desorptions mostly of weakly bound ones, near 200 K. The 55 free-energy barriers to desorption from metals were 22% off, mostly too high, which passes, but is no better than guessing one value for all (rev-vdW-DF2 was 30% off, mostly too low, and misses). Without Au and Ag r²SCAN+rVV10's error is 32%, which would miss. The 31 on bare oxides and graphite were 18% off, which passes (rev-vdW-DF2 was 29% off, and misses). The 20 prefactors of desorption were 1.5 decades off, mostly too high, which only just passes, but is no better than guessing one value for all. The 16 free-energy barriers to a first reaction on metals were 26% off, mostly too low, which misses (rev-vdW-DF2 was 26% off, mostly too low, and misses). The 14 free-energy barriers to a layer's decomposition on metals were 51% off, mostly too high, which misses, and is no better than guessing one value for all (rev-vdW-DF2 was 50% off, and misses). The worst was four times too high, in a perfect layer that left its fragments no free site, and 3 more layers gave no value. The 10 chances that a precursor reacts at a collision were 4.2 decades off, too high in 8, which misses, and is no better than guessing one value for all (rev-vdW-DF2 was 4.0 decades off, too high in 8, and misses). About half of those references are our estimates from the dose that saturates a face, whereas the calculation is for its best site. The 12 chances that H₂ or CH₄ reacts at a collision with a metal were 1.6 decades off, too high in 12, which passes (rev-vdW-DF2 was 1.0 decades off, too high in 10, and passes). The 43 full layers' densities were 27% off, which misses. On metals the outcome was right for 42 of 43 molecules that react on heating, and 18 of 27 that leave whole, which misses. Another 5 of its slowest cases hadn't ended. No rate was checked for a precursor of Mo, Ru or Hf, on a native oxide, or for any precursor on a layer.", "The layer is one packing in a small periodic cell, on an ideal slab, and a missing molecule repeats in every cell. A real layer has a range of gaps, and boundaries and dirt, and can spread aside to make room. A co-reactant can also change it, as by hydrolysing a silane's remaining ligands. So these numbers don't say whether a real film grows. No barrier in a layer has been checked against a measurement.", "Forty cases on layers were searched again, from another seed and with twice the effort. In r²SCAN+rVV10, 76 bound states moved by 0.06 eV on average (5% of the binding), and three were lower by 0.2 to 0.9 eV. 126 reactions' tops moved by 0.15 eV (13% of their mean distance from the gas's level): 12 were lower by 0.2 to 1.3 eV, and 14 higher by 0.2 to 1.0. So the fastest rate at 250 °C moved over a hundredfold on 17 of 75 faces. Both searches share their potentials and their rules for sites, and can miss the same path.", "Outside the rates, energies are electronic ones, extrapolated to no smearing, with no zero-point, thermal or entropy terms and no spin–orbit coupling. They hold for this slab and coverage, and the slab's size wasn't varied for this case.", "These are calculated steps on ideal slabs, and no forecast of whether or where a film grows, even where the methods agree. A rule that we built on such steps called 22 of 50 published cases of selective deposition rightly (44%), where always saying “no selectivity” gets 25.", "The Si₃N₄ slab isn't in its lowest form. The values here count from the slab as it was prepared, unless they say otherwise."], "doubts": ["This is one patch of 1.2 nm² of one glass, whose sites differ from each other and from other patches'. Its top has tetrahedra that share an edge, which may be unusually reactive."], "on_the_full_layer": {"the_layer_alone": {"room_above_the_roomiest_site_Å": 3.5, "gap_eV": {"r²SCAN+rVV10": 3.92, "HSE06-D3(BJ)": 4.49}, "band_edges_from_the_vacuum_eV": {"r²SCAN+rVV10": {"highest_filled": -4.48, "lowest_empty": -0.56}, "HSE06-D3(BJ)": {"highest_filled": -5.11, "lowest_empty": -0.61}}, "dipole_e_Å": 0.53}, "binding": {"value": {"quantity": "adsorption energy of the whole precursor, which is negative where it binds", "eV": {"r²SCAN+rVV10": -0.77, "HSE06-D3(BJ)": -0.76, "optB88-vdW": -1.01, "rev-vdW-DF2": -0.69, "ωB97M-V": -0.82}, "agreement": "The slab's 5 methods with dispersion agree on the sign, and span 0.32 eV, or 42% of r²SCAN+rVV10's value."}, "held_by": "no bond or hydrogen bond, going by distances", "shortest_distances_Å": {"its H to an inhibitor's O": 2.2}, "height_of_its_Ru_above_the_undisturbed_layer's_highest_heavy_atom_Å": -2.9, "bader_charge_of_the_bound_molecule_e": -0.03, "notes_on_the_results": {"doubts": ["The search met a form of the layer that lies 0.24 eV below the one that it was given, and its energies count from that."]}}, "reactions": [{"sort": "loss of its CO to the gas", "equation": "Ru(tmm)(CO)₃ → Ru(tmm)(CO)₂* + CO"}, {"sort": "addition of the face's N–H to its tmm ligand and its Ru", "equation": "N–H* + Ru(tmm)(CO)₃ → N–Ru(CO)₃(tmm·H)*"}, {"sort": "an attack at a lone pair of the inhibitor's O", "equation": "[C₉H₂₂NO₃Si]* + Ru(tmm)(CO)₃ → [C₉H₂₂NO₃Si]Ru(tmm)(CO)₂* + CO", "outcome": "DFT converged a saddle. On the way in between the inhibitors, the potential found no hump that lay above both its own top of the reaction and a level 1.1 eV under the gas.", "doubts": ["Some of these results are doubtful; see the notes after them."], "values": [{"quantity": "energy of the saddle, from the layer and the gas apart", "eV": {"r²SCAN+rVV10": 1.18, "HSE06-D3(BJ)": 1.22, "optB88-vdW": 0.9, "rev-vdW-DF2": 1.23, "ωB97M-V": 1.01}, "agreement": "The slab's 5 methods with dispersion agree on the sign, and span 0.33 eV, or 28% of r²SCAN+rVV10's value."}, {"quantity": "barrier, from the bound precursor to the saddle", "eV": {"r²SCAN+rVV10": 1.95, "HSE06-D3(BJ)": 1.98, "optB88-vdW": 1.91, "rev-vdW-DF2": 1.92, "ωB97M-V": 1.83}, "agreement": "The slab's 5 methods with dispersion span 0.15 eV, or 8% of r²SCAN+rVV10's value."}, {"quantity": "reaction energy with all the products on the surface, from the layer and the gas apart", "eV": {"r²SCAN+rVV10": 0.84, "HSE06-D3(BJ)": 0.82, "optB88-vdW": 0.59, "rev-vdW-DF2": 0.9, "ωB97M-V": 0.54}, "agreement": "The slab's 5 methods with dispersion agree on the sign, and span 0.36 eV, or 43% of r²SCAN+rVV10's value."}, {"quantity": "reaction energy with its last product in the gas, from the layer and the gas apart", "eV": {"r²SCAN+rVV10": 1.03, "HSE06-D3(BJ)": 1.0, "optB88-vdW": 0.84, "rev-vdW-DF2": 1.06, "ωB97M-V": 0.76}, "agreement": "The slab's 5 methods with dispersion agree on the sign, and span 0.30 eV, or 29% of r²SCAN+rVV10's value."}], "states": [{"state": "the reaction's top", "energy_eV": 1.18, "lengths_Å": {"Ru180–O111": 2.73, "Ru180–C191": 2.77}, "height_of_its_Ru_above_the_undisturbed_layer's_highest_heavy_atom_Å": -0.2, "bonded_neighbours_Å": {"O111": "C112 1.44, Si110 1.65", "Ru180": "C193 1.88, C195 1.89, C182 2.07, C184 2.14, C181 2.26, C183 2.30", "C191": "O192 1.14"}, "bader_charges_e": {"O111": -1.4, "Ru180": 0.88, "C191": 1.14}, "gap_eV": {"r²SCAN+rVV10": 1.95, "HSE06-D3(BJ)": 3.02}, "dipole_e_Å": 0.51}, {"state": "the products on the surface", "energy_eV": 0.84, "lengths_Å": {"Ru180–O111": 2.32, "Ru180–C191": 4.11}, "height_of_its_Ru_above_the_undisturbed_layer's_highest_heavy_atom_Å": 0.5, "bonded_neighbours_Å": {"O111": "C112 1.46, Si110 1.67, Ru180 2.32", "Ru180": "C195 1.87, C193 1.88, C182 2.07, C184 2.15, C181 2.26, C183 2.28, O111 2.32", "C191": "O192 1.13"}, "bader_charges_e": {"O111": -1.38, "Ru180": 0.9, "C191": 1.21}, "gap_eV": {"r²SCAN+rVV10": 2.81, "HSE06-D3(BJ)": 3.9}, "dipole_e_Å": 0.27}, {"state": "the surface without what leaves", "energy_eV": 1.03, "lengths_Å": {"Ru180–O111": 2.29}, "height_of_its_Ru_above_the_undisturbed_layer's_highest_heavy_atom_Å": 0.1, "bonded_neighbours_Å": {"O111": "C112 1.46, Si110 1.67, Ru180 2.29", "Ru180": "C195 1.87, C193 1.88, C182 2.07, C184 2.15, C183 2.25, C181 2.26, O111 2.29"}, "bader_charges_e": {"O111": -1.38, "Ru180": 0.91}, "gap_eV": {"r²SCAN+rVV10": 2.96, "HSE06-D3(BJ)": 4.03}, "dipole_e_Å": 0.25}], "notes_on_the_results": {"doubts": ["Its saddle wasn't followed down to the reactants and the products.", "The search met a form of the layer that lies 0.24 eV below the one that it was given, and its energies count from that."]}}], "not_searched": ["The clean face's reaction Ru(tmm)(CO)₃ → RuC₇H₆O₃(NH₂)*, with what it took from the face in brackets wasn't searched here."], "rates": {"celsius": [150, 250, 350], "gas_pressure_Pa": 10, "log10_collisions_with_a_site_per_second": [4.2, 4.2, 4.1], "the_whole_molecule": {"vibrations": "estimated", "entropy_of_adsorption_J_per_mol_K_at_250_C_and_1_bar": -184, "desorption": {"log10_prefactor_per_second_at_250_C": 17.6, "arrhenius_activation_energy_eV_at_250_C": {"r²SCAN+rVV10": 0.66, "rev-vdW-DF2": 0.57, "optB88-vdW": 0.89, "HSE06-D3(BJ)": 0.64, "ωB97M-V": 0.71}, "log10_rate_constant_per_second": {"r²SCAN+rVV10": [9.7, 11.2, 12.2], "rev-vdW-DF2": [10.7, 12.0, 12.9], "optB88-vdW": [6.9, 9.0, 10.3], "HSE06-D3(BJ)": [9.9, 11.4, 12.3], "ωB97M-V": [9.1, 10.7, 11.8], "spread": [3.8, 3.0, 2.6]}}, "log10_share_of_sites_taken_if_it_did_not_react": {"r²SCAN+rVV10": [-5.5, -7.1, -8.1], "rev-vdW-DF2": [-6.5, -7.9, -8.8], "optB88-vdW": [-2.7, -4.8, -6.2], "HSE06-D3(BJ)": [-5.6, -7.2, -8.2], "ωB97M-V": [-4.9, -6.5, -7.7], "spread": [3.8, 3.1, 2.6]}}, "reactions": [{"equation": "Ru(tmm)(CO)₃ → Ru(tmm)(CO)₂* + CO"}, {"equation": "N–H* + Ru(tmm)(CO)₃ → N–Ru(CO)₃(tmm·H)*"}, {"equation": "[C₉H₂₂NO₃Si]* + Ru(tmm)(CO)₃ → [C₉H₂₂NO₃Si]Ru(tmm)(CO)₂* + CO, where the inhibitor's group is in square brackets", "vibrations": "estimated", "over_its_transition_state_from_the_bound_molecule": {"log10_prefactor_per_second_at_250_C": 12.8, "log10_rate_constant_per_second": {"r²SCAN+rVV10": [-10.1, -5.7, -2.7], "rev-vdW-DF2": [-9.7, -5.4, -2.5], "optB88-vdW": [-9.5, -5.3, -2.4], "HSE06-D3(BJ)": [-10.4, -6.0, -2.9], "ωB97M-V": [-8.7, -4.6, -1.8], "spread": [1.7, 1.4, 1.1]}}, "log10_rate_per_site_per_second_if_it_were_the_only_reaction": {"r²SCAN+rVV10": [-15.6, -12.8, -10.8], "rev-vdW-DF2": [-16.2, -13.3, -11.2], "optB88-vdW": [-12.2, -10.1, -8.6], "HSE06-D3(BJ)": [-16.0, -13.1, -11.1], "ωB97M-V": [-13.5, -11.1, -9.4], "spread": [4.0, 3.2, 2.6]}}]}}, "on_the_layer_with_one_molecule_missing": {"the_layer_alone": {"room_above_the_roomiest_site_Å": 4.6, "gap_eV": {"r²SCAN+rVV10": 3.82, "HSE06-D3(BJ)": 4.35}, "band_edges_from_the_vacuum_eV": {"r²SCAN+rVV10": {"highest_filled": -4.3, "lowest_empty": -0.49}, "HSE06-D3(BJ)": {"highest_filled": -4.93, "lowest_empty": -0.58}}, "dipole_e_Å": 0.65}, "binding": {"value": {"quantity": "adsorption energy of the whole precursor, which is negative where it binds", "eV": {"r²SCAN+rVV10": -0.84, "HSE06-D3(BJ)": -0.89, "optB88-vdW": -1.06, "rev-vdW-DF2": -0.72, "ωB97M-V": -0.91}, "agreement": "The slab's 5 methods with dispersion agree on the sign, and span 0.34 eV, or 40% of r²SCAN+rVV10's value."}, "held_by": "no bond or hydrogen bond, going by distances", "shortest_distances_Å": {"its O to the face's H": 2.31}, "height_of_its_Ru_above_the_undisturbed_layer's_highest_heavy_atom_Å": -3.6, "bader_charge_of_the_bound_molecule_e": -0.02}, "reactions": [{"sort": "loss of its CO to the gas", "equation": "Ru(tmm)(CO)₃ → Ru(tmm)(CO)₂* + CO", "outcome": "DFT converged a saddle. On the way in between the inhibitors, the potential found no hump that lay above both its own top of the reaction and a level 1.1 eV under the gas.", "doubts": ["Some of these results are doubtful; see the notes after them."], "values": [{"quantity": "energy of the saddle, from the layer and the gas apart", "eV": {"r²SCAN+rVV10": 0.84, "HSE06-D3(BJ)": 0.85, "optB88-vdW": 0.52, "rev-vdW-DF2": 0.91, "ωB97M-V": 0.71}, "agreement": "The slab's 5 methods with dispersion agree on the sign, and span 0.39 eV, or 46% of r²SCAN+rVV10's value."}, {"quantity": "barrier, from the bound precursor to the saddle", "eV": {"r²SCAN+rVV10": 1.68, "HSE06-D3(BJ)": 1.74, "optB88-vdW": 1.58, "rev-vdW-DF2": 1.64, "ωB97M-V": 1.63}, "agreement": "The slab's 5 methods with dispersion span 0.16 eV, or 10% of r²SCAN+rVV10's value."}, {"quantity": "that top less the same reaction's on the clean face, each from its own reactants apart, in its own cell and at its own best site, which needn't be the same one", "eV": {"r²SCAN+rVV10": -0.08, "HSE06-D3(BJ)": 0.01, "optB88-vdW": -0.19, "rev-vdW-DF2": -0.07, "ωB97M-V": -0.14}, "agreement": "The slab's 5 methods with dispersion lie on both sides of zero, and span 0.20 eV, about a value near zero."}, {"quantity": "reaction energy with all the products on the surface, from the layer and the gas apart", "eV": {"r²SCAN+rVV10": 0.14, "HSE06-D3(BJ)": 0.06, "optB88-vdW": -0.15, "rev-vdW-DF2": 0.27, "ωB97M-V": -0.18}, "agreement": "The slab's 5 methods with dispersion disagree on the sign, and span 0.45 eV, or 321% of r²SCAN+rVV10's value."}, {"quantity": "reaction energy with its last product in the gas, from the layer and the gas apart", "eV": {"r²SCAN+rVV10": 0.37, "HSE06-D3(BJ)": 0.26, "optB88-vdW": 0.13, "rev-vdW-DF2": 0.45, "ωB97M-V": 0.06}, "agreement": "The slab's 5 methods with dispersion agree on the sign, and span 0.39 eV, or 105% of r²SCAN+rVV10's value."}], "states": [{"state": "the reaction's top", "energy_eV": 0.84, "lengths_Å": {"Ru143–N103": 2.9, "Ru143–C154": 2.63}, "height_of_its_Ru_above_the_undisturbed_layer's_highest_heavy_atom_Å": -3.9, "bonded_neighbours_Å": {"N103": "H104 1.01, H105 1.01, Si71 1.74", "Ru143": "C156 1.87, C158 1.88, C145 2.08, C147 2.14, C146 2.27, C144 2.29", "C154": "O155 1.14"}, "bader_charges_e": {"N103": -1.53, "Ru143": 0.88, "C154": 1.1}, "gap_eV": {"r²SCAN+rVV10": 2.41, "HSE06-D3(BJ)": 3.44}, "dipole_e_Å": 0.31}, {"state": "the products on the surface", "energy_eV": 0.14, "lengths_Å": {"Ru143–N103": 2.3, "Ru143–C154": 5.56}, "height_of_its_Ru_above_the_undisturbed_layer's_highest_heavy_atom_Å": -4.4, "bonded_neighbours_Å": {"N103": "H104 1.01, H105 1.02, Si71 1.78, Ru143 2.30", "Ru143": "C156 1.86, C158 1.87, C145 2.07, C147 2.18, C146 2.25, C144 2.25, N103 2.30", "C154": "O155 1.13"}, "bader_charges_e": {"N103": -1.47, "Ru143": 0.91, "C154": 1.22}, "gap_eV": {"r²SCAN+rVV10": 3.5, "HSE06-D3(BJ)": 4.67}, "dipole_e_Å": 0.22}, {"state": "the surface without what leaves", "energy_eV": 0.37, "lengths_Å": {"Ru143–N103": 2.3}, "height_of_its_Ru_above_the_undisturbed_layer's_highest_heavy_atom_Å": -4.4, "bonded_neighbours_Å": {"N103": "H104 1.01, H105 1.02, Si71 1.78, Ru143 2.30", "Ru143": "C156 1.86, C158 1.87, C145 2.07, C147 2.17, C146 2.25, C144 2.25, N103 2.30"}, "bader_charges_e": {"N103": -1.47, "Ru143": 0.91}, "gap_eV": {"r²SCAN+rVV10": 3.66, "HSE06-D3(BJ)": 4.69}, "dipole_e_Å": 0.24}], "positions_Å": {"the reaction's top": "Si71 1.27 1.28 13.27; N103 1.00 1.65 14.95; H104 0.49 2.49 15.17; H105 0.64 0.89 15.51; Ru143 2.77 2.44 17.10; C144 3.92 0.66 16.24; C145 3.99 0.85 17.65; C146 2.82 0.60 18.42; C147 4.66 2.07 18.03; H148 4.77 0.97 15.63; H149 3.26 -0.07 15.80; H150 2.84 0.83 19.48; H151 2.13 -0.18 18.11; H152 4.70 2.34 19.08; H153 5.51 2.40 17.44; C154 0.28 1.93 17.78; O155 -0.22 1.89 18.80; C156 3.45 3.71 15.92; O157 4.04 4.50 15.30; C158 2.25 3.73 18.36; O159 2.10 4.52 19.19"}, "notes_on_the_results": {"doubts": ["Its saddle wasn't followed down to the reactants and the products."]}}, {"sort": "addition of the face's N–H to its tmm ligand and its Ru", "equation": "N–H* + Ru(tmm)(CO)₃ → N–Ru(CO)₃(tmm·H)*"}, {"sort": "an attack at a lone pair of the inhibitor's O", "equation": "[C₉H₂₂NO₃Si]* + Ru(tmm)(CO)₃ → [C₉H₂₂NO₃Si]Ru(tmm)(CO)₂* + CO", "outcome": "DFT converged a saddle, which in the learned potential leads from the whole precursor to the products. On the way in between the inhibitors, the potential found no hump that lay above both its own top of the reaction and a level 1.1 eV under the gas.", "doubts": ["Its by-product was started where a simple model of dispersion holds it well, so it may bind more strongly elsewhere on the surface."], "values": [{"quantity": "energy of the saddle, from the layer and the gas apart", "eV": {"r²SCAN+rVV10": 1.22, "HSE06-D3(BJ)": 1.28, "optB88-vdW": 0.99, "rev-vdW-DF2": 1.3, "ωB97M-V": 1.01}, "agreement": "The slab's 5 methods with dispersion agree on the sign, and span 0.31 eV, or 25% of r²SCAN+rVV10's value."}, {"quantity": "barrier, from the bound precursor to the saddle", "eV": {"r²SCAN+rVV10": 2.07, "HSE06-D3(BJ)": 2.16, "optB88-vdW": 2.05, "rev-vdW-DF2": 2.03, "ωB97M-V": 1.92}, "agreement": "The slab's 5 methods with dispersion span 0.24 eV, or 12% of r²SCAN+rVV10's value."}, {"quantity": "reaction energy with all the products on the surface, from the layer and the gas apart", "eV": {"r²SCAN+rVV10": 0.66, "HSE06-D3(BJ)": 0.65, "optB88-vdW": 0.42, "rev-vdW-DF2": 0.77, "ωB97M-V": 0.31}, "agreement": "The slab's 5 methods with dispersion agree on the sign, and span 0.46 eV, or 70% of r²SCAN+rVV10's value."}, {"quantity": "reaction energy with its last product in the gas, from the layer and the gas apart", "eV": {"r²SCAN+rVV10": 0.94, "HSE06-D3(BJ)": 0.93, "optB88-vdW": 0.77, "rev-vdW-DF2": 1.01, "ωB97M-V": 0.6}, "agreement": "The slab's 5 methods with dispersion agree on the sign, and span 0.41 eV, or 44% of r²SCAN+rVV10's value."}], "states": [{"state": "the reaction's top", "energy_eV": 1.22, "lengths_Å": {"Ru143–O117": 2.73, "Ru143–C154": 2.87}, "height_of_its_Ru_above_the_undisturbed_layer's_highest_heavy_atom_Å": -2.0, "bonded_neighbours_Å": {"O117": "C118 1.44, Si110 1.65", "Ru143": "C156 1.87, C158 1.89, C145 2.07, C147 2.13, C144 2.25, C146 2.31", "C154": "O155 1.13"}, "bader_charges_e": {"O117": -1.41, "Ru143": 0.88, "C154": 1.15}, "gap_eV": {"r²SCAN+rVV10": 2.14, "HSE06-D3(BJ)": 3.19}, "dipole_e_Å": 0.27}, {"state": "the products on the surface", "energy_eV": 0.66, "lengths_Å": {"Ru143–O117": 2.28, "Ru143–C154": 6.02}, "height_of_its_Ru_above_the_undisturbed_layer's_highest_heavy_atom_Å": -2.1, "bonded_neighbours_Å": {"O117": "C118 1.45, Si110 1.67, Ru143 2.28", "Ru143": "C156 1.88, C158 1.88, C145 2.07, C147 2.15, C144 2.25, C146 2.26, O117 2.28", "C154": "O155 1.13"}, "bader_charges_e": {"O117": -1.39, "Ru143": 0.91, "C154": 1.2}, "gap_eV": {"r²SCAN+rVV10": 3.02, "HSE06-D3(BJ)": 4.08}, "dipole_e_Å": 0.18}, {"state": "the surface without what leaves", "energy_eV": 0.94, "lengths_Å": {"Ru143–O117": 2.28}, "height_of_its_Ru_above_the_undisturbed_layer's_highest_heavy_atom_Å": -2.1, "bonded_neighbours_Å": {"O117": "C118 1.45, Si110 1.67, Ru143 2.28", "Ru143": "C156 1.88, C158 1.88, C145 2.07, C147 2.15, C144 2.25, C146 2.26, O117 2.28"}, "bader_charges_e": {"O117": -1.39, "Ru143": 0.92}, "gap_eV": {"r²SCAN+rVV10": 2.95, "HSE06-D3(BJ)": 4.02}, "dipole_e_Å": 0.23}]}], "not_searched": ["The clean face's reaction Ru(tmm)(CO)₃ → RuC₇H₆O₃(NH₂)*, with what it took from the face in brackets wasn't searched here."], "rates": {"celsius": [150, 250, 350], "gas_pressure_Pa": 10, "log10_collisions_with_a_site_per_second": [4.2, 4.2, 4.1], "the_whole_molecule": {"vibrations": "estimated", "entropy_of_adsorption_J_per_mol_K_at_250_C_and_1_bar": -184, "desorption": {"log10_prefactor_per_second_at_250_C": 17.6, "arrhenius_activation_energy_eV_at_250_C": {"r²SCAN+rVV10": 0.73, "rev-vdW-DF2": 0.61, "optB88-vdW": 0.95, "HSE06-D3(BJ)": 0.77, "ωB97M-V": 0.8}, "log10_rate_constant_per_second": {"r²SCAN+rVV10": [8.8, 10.5, 11.6], "rev-vdW-DF2": [10.3, 11.7, 12.6], "optB88-vdW": [6.3, 8.4, 9.9], "HSE06-D3(BJ)": [8.3, 10.1, 11.3], "ωB97M-V": [8.0, 9.8, 11.1], "spread": [4.0, 3.3, 2.7]}}, "log10_share_of_sites_taken_if_it_did_not_react": {"r²SCAN+rVV10": [-4.6, -6.3, -7.5], "rev-vdW-DF2": [-6.1, -7.5, -8.5], "optB88-vdW": [-2.0, -4.3, -5.7], "HSE06-D3(BJ)": [-4.1, -5.9, -7.2], "ωB97M-V": [-3.8, -5.7, -6.9], "spread": [4.1, 3.2, 2.8]}}, "reactions": [{"equation": "Ru(tmm)(CO)₃ → Ru(tmm)(CO)₂* + CO", "vibrations": "calculated and estimated", "over_its_transition_state_from_the_bound_molecule": {"log10_prefactor_per_second_at_250_C": 13.3, "arrhenius_activation_energy_eV_at_250_C": {"r²SCAN+rVV10": 1.66, "rev-vdW-DF2": 1.61, "optB88-vdW": 1.55, "HSE06-D3(BJ)": 1.71, "ωB97M-V": 1.61}, "log10_rate_constant_per_second": {"r²SCAN+rVV10": [-6.4, -2.7, -0.1], "rev-vdW-DF2": [-5.9, -2.2, 0.3], "optB88-vdW": [-5.2, -1.6, 0.8], "HSE06-D3(BJ)": [-7.1, -3.2, -0.5], "ωB97M-V": [-5.8, -2.1, 0.3], "spread": [1.9, 1.6, 1.3]}}, "log10_reverse_rate_constant_per_second": {"r²SCAN+rVV10": [4.9, 6.5, 7.5], "rev-vdW-DF2": [5.6, 7.0, 8.0], "optB88-vdW": [5.3, 6.8, 7.8], "HSE06-D3(BJ)": [3.8, 5.5, 6.8], "ωB97M-V": [2.5, 4.6, 5.9], "spread": [3.1, 2.4, 2.1]}, "desorption_of_its_by_product": {"log10_rate_constant_per_second": {"r²SCAN+rVV10": ["at once", "at once", "at once"], "rev-vdW-DF2": ["at once", "at once", "at once"], "optB88-vdW": [12.9, "at once", "at once"], "HSE06-D3(BJ)": ["at once", "at once", "at once"], "ωB97M-V": ["at once", "at once", "at once"]}}, "log10_chance_that_a_colliding_molecule_reacts_before_it_leaves": {"r²SCAN+rVV10": [-15.3, -13.2, -11.7], "rev-vdW-DF2": [-16.2, -13.9, -12.3], "optB88-vdW": [-11.4, -10.1, -9.1], "HSE06-D3(BJ)": [-15.4, -13.3, -11.8], "ωB97M-V": [-13.8, -12.0, -10.7], "spread": [4.8, 3.8, 3.2]}, "log10_rate_per_site_per_second_if_it_were_the_only_reaction": {"r²SCAN+rVV10": [-11.1, -9.0, -7.6], "rev-vdW-DF2": [-11.9, -9.7, -8.2], "optB88-vdW": [-7.2, -5.9, -5.0], "HSE06-D3(BJ)": [-11.2, -9.1, -7.7], "ωB97M-V": [-9.6, -7.8, -6.6], "spread": [4.7, 3.8, 3.2]}}, {"equation": "N–H* + Ru(tmm)(CO)₃ → N–Ru(CO)₃(tmm·H)*"}, {"equation": "[C₉H₂₂NO₃Si]* + Ru(tmm)(CO)₃ → [C₉H₂₂NO₃Si]Ru(tmm)(CO)₂* + CO, where the inhibitor's group is in square brackets", "vibrations": "estimated", "over_its_transition_state_from_the_bound_molecule": {"log10_prefactor_per_second_at_250_C": 13.1, "log10_rate_constant_per_second": {"r²SCAN+rVV10": [-11.2, -6.6, -3.4], "rev-vdW-DF2": [-10.7, -6.2, -3.1], "optB88-vdW": [-11.0, -6.4, -3.3], "HSE06-D3(BJ)": [-12.3, -7.5, -4.2], "ωB97M-V": [-9.5, -5.2, -2.2], "spread": [2.8, 2.3, 2.0]}}, "log10_rate_per_site_per_second_if_it_were_the_only_reaction": {"r²SCAN+rVV10": [-15.8, -12.9, -10.9], "rev-vdW-DF2": [-16.7, -13.7, -11.5], "optB88-vdW": [-13.0, -10.7, -9.0], "HSE06-D3(BJ)": [-16.4, -13.4, -11.3], "ωB97M-V": [-13.2, -10.8, -9.2], "spread": [3.7, 3.0, 2.5]}}]}}, "run_times": ["annealing of the layer with the learned potential PET-MAD and D3(BJ), 2 runs (142 to 179 atoms): 1,279 to 1,870 s each on 16 vCPUs (AMD EPYC).", "search for the precursor's poses on the layer with the learned potential PET-MAD and D3(BJ), 2 runs (159 to 196 atoms): 877 to 1,047 s each on 16 vCPUs (Intel Xeon).", "search for the precursor's reaction in the layer with the learned potential PET-MAD and D3(BJ), 6 runs (159 to 196 atoms): 2,514 to 3,638 s each on 16 vCPUs (AMD EPYC, Intel Xeon).", "r²SCAN+rVV10 relaxation of a molecule in the DFT code, with the learned potential PET-MAD choosing the steps, 2 runs (2 to 17 atoms): 14 to 42 s each on 8 vCPUs (AMD EPYC).", "r²SCAN+rVV10 single point of a molecule in the DFT code, with a search for lower electronic states, 2 runs (2 to 17 atoms): 18 to 45 s each on 8 vCPUs (AMD EPYC).", "r²SCAN+rVV10 relaxation, with the learned potential PET-MAD choosing the steps, 30 runs (142 to 196 atoms): 27 to 176 s each on 16 vCPUs (AMD EPYC, Intel Xeon).", "anneals by molecular dynamics, and relaxations with a learned potential, and not DFT, 10 runs (159 to 196 atoms): 45 to 184 s each on one shared H100.", "r²SCAN+rVV10 single point, with a search for lower electronic states, 21 runs (142 to 196 atoms): 51 to 798 s each on 16 vCPUs (AMD EPYC, Intel Xeon).", "r²SCAN+rVV10 search for a saddle in the DFT code, with the learned potential PET-MAD choosing the steps, 12 runs (159 to 196 atoms): 117 to 1,753 s each on 16 vCPUs (AMD EPYC, Intel Xeon).", "rev-vdW-DF2 single point, with a search for lower electronic states, 3 runs (142 to 179 atoms): 37 to 204 s each on 16 vCPUs (AMD EPYC, Intel Xeon).", "optB88-vdW single point, with a search for lower electronic states, 3 runs (142 to 179 atoms): 45 to 95 s each on 16 vCPUs (AMD EPYC, Intel Xeon).", "HSE06-D3(BJ) single point, with a search for lower electronic states, 3 runs (142 to 179 atoms): 172 to 632 s each on 16 vCPUs (AMD EPYC, Intel Xeon).", "ωB97M-V single point, with a search for lower electronic states, 3 runs (142 to 179 atoms): 865 to 2,451 s each on 16 vCPUs (AMD EPYC, Intel Xeon).", "rev-vdW-DF2 single point of a molecule in the DFT code, with a search for lower electronic states, 2 runs (2 to 17 atoms): 12 to 36 s each on 8 vCPUs (AMD EPYC).", "optB88-vdW single point of a molecule in the DFT code, with a search for lower electronic states, 2 runs (2 to 17 atoms): 10 to 38 s each on 8 vCPUs (AMD EPYC).", "HSE06-D3(BJ) single point of a molecule in the DFT code, with a search for lower electronic states (17 atoms): 16 s on one H200.", "ωB97M-V single point of a molecule in the DFT code, with a search for lower electronic states (17 atoms): 24 s on one H200.", "HSE06-D3(BJ) single point of a molecule in the DFT code, with a search for lower electronic states (2 atoms): 11 s on 8 vCPUs (AMD EPYC).", "ωB97M-V single point of a molecule in the DFT code, with a search for lower electronic states (2 atoms): 28 s on 8 vCPUs (AMD EPYC).", "rev-vdW-DF2 single points on 9 structures in the DFT code, with a search for lower electronic states, 2 runs (159 to 196 atoms): 351 to 479 s each on 16 vCPUs (AMD EPYC).", "optB88-vdW single points on 9 structures in the DFT code, with a search for lower electronic states, 2 runs (159 to 196 atoms): 462 to 889 s each on 16 vCPUs (AMD EPYC, Intel Xeon).", "HSE06-D3(BJ) single points on 9 structures in the DFT code, with a search for lower electronic states, 2 runs (159 to 196 atoms): 1,970 to 3,357 s each on 16 vCPUs (AMD EPYC, Intel Xeon).", "ωB97M-V single points on 9 structures in the DFT code, with a search for lower electronic states, 2 runs (159 to 196 atoms): 7,490 to 9,894 s each on 16 vCPUs (AMD EPYC, Intel Xeon).", "r²SCAN+rVV10 force constants by finite differences in the DFT code, 2 runs (159 atoms): 469 to 977 s each on 16 vCPUs (AMD EPYC, Intel Xeon).", "r²SCAN+rVV10 force constants by finite differences in the DFT code (17 atoms): 810 s on 8 vCPUs (AMD EPYC)."]}